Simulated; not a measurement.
{"formula": "Ba2SiSe4", "space_group": "P2_1/m", "property": "relaxed structure and formation energy", "method": {"name": "r²SCAN+rVV10", "program": "dft", "known_error": "On compounds with a large volume per atom in our tests, it missed measured formation enthalpies by 0.06 eV per atom and volumes by 1.7% on average. Its competing phases and elements may have used one too. Put on one zero, their energies agreed within 0.13 meV per atom in nine of ten, but about one magnetic run in fifty ended in another state."}, "notes": ["A learned potential took the relaxation's first steps, and DFT finished it. No distortion of lower symmetry was looked for, except any that an order of spins or orbitals brings, so the crystal may be unstable against one.", "The hull is built from a list of measured and predicted phases of these elements, in the same method. Most of those were relaxed by a learned potential and then loosely by DFT, which in a few left the potential's cell as it was.", "A label such as Ba1 counts that element's sites, in the structure's order.", "The formation energy is relative to bcc Ba, diamond Si and trigonal Se.", "The gap in r²SCAN+rVV10 is typically 20 to 30% too narrow, by our tests."], "structure": {"cell": {"a": 6.878, "b": 7.03, "c": 9.194, "beta": 109.24}, "sites": [["Ba", "2e", 0.2088, 0.25, 0.0415], ["Ba", "2e", 0.2956, 0.25, 0.5813], ["Si", "2e", 0.8007, 0.25, 0.2148], ["Se", "2e", 0.589, 0.25, 0.3595], ["Se", "2e", 0.6444, 0.25, 0.9534], ["Se", "4f", 0.0112, 0.5052, 0.277]], "relaxed_in": "r²SCAN+rVV10", "before_relaxation": {"source": "a calculated one from the Materials Project", "space_group": "P2_1/m", "cell": {"a": 6.97, "b": 7.113, "c": 9.3, "beta": 108.86}, "sites": [["Ba", "2e", 0.2088, 0.25, 0.0411], ["Ba", "2e", 0.2912, 0.25, 0.5788], ["Si", "2e", 0.7982, 0.25, 0.2142], ["Se", "2e", 0.5871, 0.25, 0.3568], ["Se", "2e", 0.647, 0.25, 0.9567], ["Se", "4f", 0.0064, 0.5024, 0.2753]]}}, "values": {"formation_energy_eV_per_atom": -1.718, "energy_above_hull_meV_per_atom": 0, "cohesive_energy_eV_per_atom": 4.59, "band_gap_eV": 2.76, "gap_is_direct": true, "least_direct_gap_eV": 2.76, "density_g_per_cm3": 4.89, "volume_Å3_per_atom": 29.98, "magnetic_order": "none", "dimensions_of_bonding": 3, "is_polar": false, "nearest_neighbours_Å": {"Si–Se": 2.26, "Ba–Se": 3.22}, "neighbours": {"Ba1": "9 Se at 3.22 to 3.70 Å and 1 Si at 3.66 Å", "Ba2": "8 Se at 3.31 to 3.61 Å", "Si": "4 Se (2 at 2.26, 1 at 2.27 and 1 at 2.29 Å) [SiSe₄ tetrahedron, angles 105 to 116°]", "Se1": "1 Si at 2.27 Å and 4 Ba (1 at 3.22, 1 at 3.31 and 2 at 3.61 Å)", "Se2": "1 Si at 2.29 Å and 5 Ba at 3.35 to 3.70 Å", "Se3": "1 Si at 2.26 Å and 4 Ba at 3.30 to 3.42 Å"}, "lowest_mixture_of_other_formulas": [{"formula": "BaSiSe3", "space_group": "C2/m", "share_of_atoms": 0.714, "formation_energy_eV_per_atom": -1.331, "structure_is_from": "Alexandria"}, {"formula": "BaSe", "space_group": "Fm-3m", "share_of_atoms": 0.286, "formation_energy_eV_per_atom": -2.395, "structure_is_from": "the Materials Project"}], "energy_above_that_mixture_meV_per_atom": -83}, "measured": ["Measured: density 4.9 g/cm³ (monoclinic, calculated from X-ray cell)."], "notes_on_the_results": {"notes": ["Through its 9 Se, Ba1 shares faces with 4 Ba and 1 Si, edges with 4 Ba and 3 Si, and corners with 9 Ba. Through its 8 Se, Ba2 shares faces with 2 Ba, edges with 6 Ba and 3 Si, and corners with 7 Ba and 2 Si. Through its 4 Se, Si shares a face with 1 Ba, edges with 6 Ba, and corners with 2 Ba.", "Learned potentials relaxed some other structures of this formula and put them higher, and DFT didn't calculate them, so one may still be lower. The nearest are in space groups P2_1/c and Pnma, and are estimated to lie about 25 and 30 meV per atom higher.", "The relaxed crystal is itself among the listed phases, one from the Materials Project, and the Materials Project or the COD lists a sample in its space group.", "No moments survive from a start with parallel spins.", "The band gap is direct, at Γ. The conduction bands are as low at a point near k = (0.16, 0, 0.12), to within 0.01 eV. Here k is in the reciprocal axes of the conventional cell."]}, "run_times": {"relaxation_and_ground_state": ["r²SCAN+rVV10 single point (14 atoms, 24 k-points, spin-polarised): 26 s on 4 vCPUs (Intel Xeon).", "r²SCAN+rVV10 single point (14 atoms, 96 k-points): 8 s on 16 vCPUs (AMD EPYC).", "r²SCAN+rVV10 relaxation (14 atoms, 24 k-points, 6 steps): 11 s on 16 vCPUs (AMD EPYC).", "r²SCAN+rVV10 single point with band energies, 2 runs (14 atoms, 24 k-points): 7 s (bands at 29 k-points) and 10 s (bands at 75 k-points) on 16 vCPUs (AMD EPYC).", "r²SCAN+rVV10 single point with band energies (14 atoms, 24 k-points, bands at 11 k-points): 15 s on 4 vCPUs (AMD EPYC).", "Together these used 12 vCPU-minutes."]}}